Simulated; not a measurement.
{"formula": "Mg30ZnFeO32", "space_group": "P4/mmm", "property": "Bader charges", "method": {"name": "r²SCAN+U (U = 2.5 eV on Fe), with Bader's analysis of the density", "program": "our DFT code", "known_error": "In our tests on over 100 crystals, our DFT code's and VASP's mean charges of an element differed by 0.01 e in the median, and by about 0.3 e at most, in perchlorates, where our DFT code's match a calculation with all the electrons."}, "notes": ["Sites are numbered by element in the order of the structure's list, and are given only where an element's atoms differ by 0.05 e or more.", "A Bader charge is not an oxidation state: in a salt it's usually smaller, and in an alloy it also counts how the atoms share the space.", "Our own script averages the atoms' charges, and gives any maximum of the density on a bond between two like atoms of a non-metal or metalloid to those atoms.", "The remaining notes are on the crystal's structure and ground state.", "In our tests on oxides, the gap in r²SCAN with a U missed measured ones by 0.5 eV on average, and was about as often too wide as too narrow.", "r²SCAN+U can choose the wrong magnetic order, or give one to a crystal that really has none."], "caution": "The crystal's structure or ground state is in some doubt; see the notes after the results.", "values": {"mean_charges_e": {"Mg": 1.74, "Zn": 1.3, "Fe": 1.39, "O": -1.72}, "charges_of_unlike_sites_e": {"O1": -1.74, "O2": -1.61, "O3": -1.74, "O4": -1.74, "O5": -1.74, "O6": -1.67, "O7": -1.69, "O8": -1.74}, "mean_basin_volumes_Å3": {"Mg": 4.5, "Zn": 8.5, "Fe": 8.9, "O": 14.0}}, "structure": {"cell": {"a": 8.43, "c": 8.41}, "sites": [["Mg", "1a", 0, 0, 0], ["Mg", "1b", 0, 0, 0.5], ["Mg", "2e", 0, 0.5, 0.5], ["Mg", "2f", 0, 0.5, 0], ["Mg", "4j", 0.25, 0.25, 0], ["Mg", "4k", 0.2503, 0.2503, 0.5], ["Mg", "8s", 0.2499, 0, 0.2502], ["Mg", "8t", 0.2488, 0.5, 0.2501], ["Zn", "1c", 0.5, 0.5, 0], ["Fe", "1d", 0.5, 0.5, 0.5], ["O", "2g", 0, 0, 0.2496], ["O", "2h", 0.5, 0.5, 0.2528], ["O", "4i", 0, 0.5, 0.249], ["O", "4l", 0.2498, 0, 0], ["O", "4m", 0.2492, 0, 0.5], ["O", "4n", 0.2478, 0.5, 0], ["O", "4o", 0.2431, 0.5, 0.5], ["O", "8r", 0.2505, 0.2505, 0.2498]], "relaxed_in": "r²SCAN+U (U = 2.5 eV on Fe)", "starting_structure": "a calculated one from the Materials Project"}, "ground_state": {"method": "r²SCAN+U", "program": "our DFT code", "energy_above_hull_meV_per_atom": 5, "magnetic_order": "ferromagnetic", "kind_of_order_is_decided_in_this_method": false}, "notes_on_the_results": {"notes": ["The remaining notes are on the crystal's structure and ground state.", "The lowest calculated mixture of competing phases rests on the fitted energy of Fe, with which that metal's compounds are usually off by 0.1 eV for each of its atoms, and seldom by over 0.3. Alloys and other metal-rich compounds of Fe are left out in r²SCAN+U, and one of them might lower the mixture.", "The magnetic order is undecided, since the lowest states are too close to rank with confidence. The spins lie 8.4 Å or more apart and hardly couple, so they would be paramagnetic at all but the lowest temperatures."]}, "run_times": {"this_property": ["Our DFT code, r²SCAN+U single point with Bader charges (64 atoms, 96 k-points, spin-polarised): 2.2 min on 16 vCPUs (Intel Xeon)."]}}